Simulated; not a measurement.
{"formula": "Y10Ga3Te3", "space_group": "P-62m", "property": "orbital make-up of the electronic states", "method": {"name": "r²SCAN, with Löwdin's projections of the states", "program": "our DFT code", "known_error": "In our tests on 61 crystals, our DFT code and VASP agreed within 0.05 eV on a centre and 1 point on a share nine times in ten, but another choice of orbitals often changes a share by 10 to 60% of itself, and typically moves a centre by 0.1 eV, or by 0.3 for an early metal's d and 0.7 for a metal's p."}, "notes": ["Our DFT code projects the states on free atoms' orbitals, made orthogonal by Löwdin's method, and our own script averages over energy, so counts and shares are approximate.", "A shell's centre is the mean energy of the middle 80% of its filled states, over all its element's atoms, and its marks are the means around their 10% and 90% points. Its count includes its share of the bonds, so a formally empty shell has one too.", "Energies are from the Fermi level, and states are counted down to −17 eV. A shell may have gaps between its marks, so its centre is a mean and needn't be a level. Weight in a distant band can pull a mark far out, and the centre too.", "Densities of states are of both spins, and are converged to about 5%, except beside narrow peaks and in dips. Those at the Fermi level are averaged over about 0.1 eV, so beside a steep edge they take in its tail.", "The rest of the states lies in shells that aren't named, such as most elements' outer s, or in no orbital, as between the atoms. Most metals' empty p shells aren't projected on, so their neighbours' counts and shares take in part of that weight.", "The d shell of Y is wide enough to take in part of the neighbours' states, so its weight in the filled states and at the Fermi level can be too high.", "These states are calculated without spin–orbit coupling, which would split Te 5p."], "values": {"filled_shells": {"Y 4d": {"electrons_per_atom": 2.1, "centre_eV": -1.84, "lower_mark_eV": -6.0, "upper_mark_eV": -0.3}, "Ga 4s": {"electrons_per_atom": 1.2, "centre_eV": -6.1, "lower_mark_eV": -6.8, "upper_mark_eV": -4.2}, "Ga 4p": {"electrons_per_atom": 2.6, "centre_eV": -1.43, "lower_mark_eV": -3.5, "upper_mark_eV": -0.6}, "Te 5s": {"electrons_per_atom": 1.6, "centre_eV": -12.86, "lower_mark_eV": -13.1, "upper_mark_eV": -11.8}, "Te 5p": {"electrons_per_atom": 4.3, "centre_eV": -4.67, "lower_mark_eV": -5.7, "upper_mark_eV": -3.3}}, "states_at_the_fermi_level_per_eV_per_atom": 0.59, "mean_states_per_eV_per_atom_in_ranges_from_the_fermi_level": {"−1.5 to 0 eV": 0.81, "−0.3 to 0 eV": 0.4, "0 to 0.3 eV": 0.89, "0 to 1.5 eV": 0.8}, "shares_at_the_fermi_level_percent": {"Y 4d": 88, "Ga 4p": 4, "Te 5p": 2, "the rest": 6}, "states_at_the_fermi_level_per_eV_per_atom_of_its_element": {"Y 4d": 0.82, "Ga 4s": 0.006, "Ga 4p": 0.13, "Te 5s": 0.007, "Te 5p": 0.054}}, "structure": {"cell": {"a": 8.789, "c": 6.399}, "sites": [["Y", "3f", 0.2419, 0, 0], ["Y", "3g", 0.7562, 0, 0.5], ["Y", "4h", "1/3", "2/3", 0.2419], ["Ga", "3f", 0.6101, 0, 0], ["Te", "3g", 0.3919, 0, 0.5]], "relaxed_in": "r²SCAN", "starting_structure": "a calculated one from the Alexandria database"}, "ground_state": {"method": "r²SCAN", "program": "our DFT code", "energy_above_hull_meV_per_atom": 36, "magnetic_order": "none"}, "notes_on_the_results": {"notes": ["Within 1.5 eV of the Fermi level the density of states, per eV and atom and averaged over about 0.1 eV, is highest (1.24) at −1.30 eV. It stays above half of that from −1.58 to −1.12 eV, which reaches beyond those 1.5 eV. Within 1.5 eV of the Fermi level it is lowest (0.36) at −0.15 eV."]}, "run_times": {"this_property": ["Our DFT code, r²SCAN single point with density of states (16 atoms, 150 k-points, 891-point k-mesh for the density of states): 80 s on 16 vCPUs (AMD EPYC)."]}}